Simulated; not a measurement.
{"formula": "Sr8As2P3", "space_group": "Cmmm", "property": "electric field gradients and quadrupole couplings", "method": {"name": "r²SCAN+rVV10", "program": "dft", "known_error": "In our tests on 74 crystals, none a known magnet or with a U, 83 quadrupole couplings lay typically 10% from the measured ones, but small ones can be far off, and in four salts with nearly degenerate d orbitals Fe's Mössbauer splittings were mostly 1.6 to 3 times too large."}, "notes": ["The gradients are for atoms at rest. Vzz is the tensor's principal value of largest size. A coupling is the size of eQVzz/h, for the isotope's tabulated quadrupole moment Q (Stone, IAEA, INDC(NDS)-0833, 2021). A site's number counts its element's sites in the structure's order.", "The gradients are those of the magnetic state, whose order, uneven filling of the orbitals or slight distortion can give a site a gradient or an asymmetry that the structure's symmetry forbids. Where it makes a site's atoms differ, the largest is given. An NQR line leaves out the hyperfine field of that order, which would split it."], "caution": "Some of these results are doubtful; see the notes after them.", "values": {"sites": {"Sr1": {"Vzz_1e21_V_per_m2": 1.03, "asymmetry": 0.17, "isotope": "87Sr", "quadrupole_coupling_size_MHz": 7.6, "highest_NQR_line_MHz": 1.26}, "Sr2": {"Vzz_1e21_V_per_m2": -5.87, "asymmetry": 0.74, "isotope": "87Sr", "quadrupole_coupling_size_MHz": 43.3, "highest_NQR_line_MHz": 6.88}, "Sr3": {"Vzz_1e21_V_per_m2": -5.14, "asymmetry": 0.14, "isotope": "87Sr", "quadrupole_coupling_size_MHz": 37.9, "highest_NQR_line_MHz": 6.31}, "As": {"Vzz_1e21_V_per_m2": -3.93, "asymmetry": 0.57, "Vzz_axis": "along b", "isotope": "75As", "quadrupole_coupling_size_MHz": 29.6, "highest_NQR_line_MHz": 15.6}, "P1": {"Vzz_1e21_V_per_m2": 0.6, "asymmetry": 0.05}, "P2": {"Vzz_1e21_V_per_m2": 1.56, "asymmetry": 0.86}}}, "structure": {"cell": {"a": 10.567, "b": 14.907, "c": 5.207}, "sites": [["Sr", "4i", 0, 0.1255, 0], ["Sr", "4i", 0, 0.3875, 0], ["Sr", "8q", 0.2344, 0.3803, 0.5], ["As", "4j", 0, 0.237, 0.5], ["P", "2c", 0.5, 0, 0.5], ["P", "4g", 0.2256, 0, 0]], "relaxed_in": "r²SCAN+rVV10", "starting_structure": "a calculated one from the Alexandria database"}, "ground_state": {"method": "r²SCAN+rVV10", "program": "dft", "energy_above_hull_meV_per_atom": 77, "magnetic_order": "ferromagnetic", "kind_of_order_is_decided_in_this_method": false}, "notes_on_the_results": {"notes": ["By Löwdin's projections, As's p orbital along the axis of Vzz holds 1.37 electrons, and the two across it 1.34 each on average. These counts move charge from anions to cations, so they compare only between sites with like neighbours, and to about 0.03 electron. In our tests an imbalance of under 0.2 electron followed the gradient poorly.", "At Sr1, Sr2, Sr3, P1 and P2, a coarser mesh of k-points may change the gradient by up to a quarter, or by 0.04 × 10²¹ V/m² where it is small.", "Where the asymmetry is near 1, Vzz's sign and axis say little.", "The remaining notes are on the crystal's structure and ground state.", "The magnetic order is undecided, since no order with opposed spins was tried. DFT often gives a metal weak moments that the real one lacks, so this one's may not be real."]}, "run_times": {"this_property": ["r²SCAN+rVV10 single point with electric field gradients, 2 runs (13 atoms, spin-polarised): 42 s (240 k-points) and 71 s (432 k-points) on 16 vCPUs (AMD EPYC).", "r²SCAN+rVV10 single point (13 atoms, 240 k-points, spin-polarised): 54 s on 16 vCPUs (AMD EPYC).", "Together these used 45 vCPU-minutes."]}}